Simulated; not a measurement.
{"material": "amorphous SiO₂/largely crystalline HfO₂ with an oxide layer of 75% Lu and 25% V", "family": "dipole layers between amorphous silica and largely crystalline hafnia", "design": {"dopant": "Lu", "codopant": "V", "share": 25}, "added_cations_1e14_per_cm2": {"Lu": 5.44, "V": 1.81}, "method": "Learned potentials made this structure. NEP89 quenched the two films, and PET-MAD relaxed them, and then, with every mass set to 25 u, melted the middle of the stack at 5000 K, held it at 3200 K for 4.5 ps, cooled it to 1400 K in 9 ps and then to 100 K, and relaxed it. r²SCAN at 500 eV (PAW, Γ point, dipole correction) then relaxed it for up to 12 steps, towards 0.12 eV/Å. Atoms tagged 0 stayed where the potentials put them, and those tagged 2 moved as one body. The undoped stacks' and crystalline oxides' values were calculated beforehand in the DFT code, with the same PAW files. A threshold shift is the vacuum step of a blank, which is the same stack with a layer of HfO₂, less this stack's.", "check_against_measurements": "This method missed its check: for six elements, differences between mean shifts were 0.32 V off, where 0.25 was allowed and predicting no change gives 0.44. That supports a large change's direction, and not its size. The other quantities are unchecked. No measured shift was compared for Lu. No measured shift was compared for V.", "limits": "There is no silicon channel, gate metal or fixed charge, and the layer was put at the interface by hand. The potentials have no explicit long-range electrostatics. PET-MAD's energies favour large dipoles more than r²SCAN's do, so it probably exaggerates differences between layers. The slab's free faces can set its gap. The melt's height is fixed by an assumed volume for each oxide, which the added thickness mostly repeats.", "note": "This is one small glass. Its step scatters from glass to glass by 0.6 to 1.2 V, depending on the layer, so only the mean of many is a prediction. A state's shares are as the DFT code divides it among the atoms, and another division would give other shares.", "zero_of_the_shifts": "The blank only adds HfO₂ to HfO₂, which should shift nothing, yet its vacuum step lies 0.26 ± 0.05 V from that of the stack with no layer, for an unknown cause. So the zero of these shifts is unsure by about that much, and those from the blank were mostly more negative than the measured ones. This layer's mean shift is negative from the blank and positive from the stack with no layer, so the calculation doesn't show which way it moves a threshold.", "threshold_shift_of_all_cells_V": {"mean": -0.107, "standard_error": 0.081, "cells": 127, "mean_from_the_stack_with_no_layer": 0.166}, "r2SCAN": {"vacuum_step_hafnia_less_silica_eV": -2.041, "slab_gap_eV": 2.565, "highest_filled_state_shares": {"O": 0.9, "Si": 0.02, "Hf": 0.01, "Lu": 0.07, "V": 0.0}, "lowest_empty_state_shares": {"O": 0.28, "Si": 0.01, "Hf": 0.02, "Lu": 0.01, "V": 0.69}, "threshold_shift_V": 0.145, "largest_force_left_eV_per_angstrom": 0.089, "dopants": {"Lu": {"effective_coordination_number": 5.69, "oxygen_bond_angstrom": 2.218, "share_of_its_oxygens_on_Si": 0.42, "share_of_its_oxygens_on_Hf": 0.61}, "V": {"effective_coordination_number": 3.85, "oxygen_bond_angstrom": 1.731, "share_of_its_oxygens_on_Si": 0.25, "share_of_its_oxygens_on_Hf": 0.12}}, "Si_O_Si_bridges": 39, "oxygens_on_one_Si": 19, "O_O_bonds": 0}, "structure_from_the_learned_potentials": {"cell_angstrom": [10.5, 10.5, 29.0], "elements": "O O O O Si Si O Si Si Si Si O O Si O O O O Si O O O Si O O O Si Si O Si Si Si Si O O O O Si O O O Si O Si O O O O Si O O O O O O Si Si O Si O O O O O Si O O O O Si O O Hf O O O O O O O O O O O O O O Hf O Hf O Hf O O Hf O O O O O Hf Hf O Hf O O O O O Hf O Hf Hf Hf O Hf O Hf O Hf O O O O O O Hf Hf Hf O Hf O O O Hf Hf Hf O O O O Hf Hf O O Lu O O V V O O Lu Lu Lu O O Lu Lu O O O O O O O", "tags": "1110011010111111010010010010010001010111011110111000001101001110101001011121111211222112221122121211212122222221122212121212111222121121211211121111111111111111111111", "positions_angstrom": [[1.692, 2.988, 10.248], [0.734, 4.04, 13.029], [3.873, 9.212, 12.633], [1.158, 9.436, 7.126], [10.282, 9.322, 7.932], [7.811, 4.959, 11.259], [6.739, 1.685, 12.455], [3.871, 9.848, 6.44], [1.723, 1.605, 11.098], [7.702, 5.45, 6.392], [3.847, 0.204, 9.326], [4.892, 7.353, 10.987], [1.218, 5.492, 10.913], [0.34, 5.448, 12.275], [6.358, 9.361, 12.289], [7.386, 8.953, 16.35], [6.388, 6.367, 6.193], [2.323, 1.699, 12.594], [8.786, 3.986, 8.785], [4.925, 8.612, 6.27], [10.303, 4.428, 9.016], [4.45, 1.598, 8.762], [5.206, 7.167, 6.953], [0.23, 0.978, 11.187], [5.641, 7.363, 8.518], [8.546, 9.056, 5.352], [4.232, 7.66, 16.995], [4.771, 2.083, 7.249], [7.656, 3.997, 5.657], [1.262, 4.444, 9.688], [1.164, 9.407, 5.514], [3.706, 4.853, 7.849], [9.131, 0.048, 5.755], [4.741, 5.092, 9.173], [3.899, 6.18, 6.913], [8.095, 3.726, 10.223], [9.299, 10.493, 7.385], [0.237, 8.264, 13.481], [9.444, 7.996, 14.409], [4.511, 8.258, 15.585], [9.624, 7.906, 7.472], [9.963, 10.069, 10.979], [2.56, 0.519, 10.226], [2.052, 9.386, 19.06], [7.946, 6.04, 16.589], [0.422, 7.996, 5.106], [4.908, 9.893, 10.217], [7.009, 6.067, 10.398], [5.538, 6.408, 9.805], [3.931, 3.467, 7.017], [6.352, 2.299, 7.116], [4.395, 0.877, 6.205], [0.125, 0.099, 5.049], [2.744, 9.601, 5.256], [3.332, 6.291, 16.962], [4.896, 1.272, 16.523], [9.46, 7.758, 5.836], [10.353, 8.935, 12.049], [7.792, 2.586, 6.463], [8.871, 6.288, 5.616], [7.847, 0.083, 13.967], [8.405, 10.444, 11.174], [9.242, 5.457, 11.872], [8.246, 1.367, 5.473], [7.356, 0.216, 12.381], [8.867, 2.793, 7.674], [3.301, 3.541, 14.42], [2.251, 5.004, 8.547], [7.91, 5.144, 7.997], [4.95, 8.909, 11.504], [3.472, 9.816, 8.028], [10.345, 9.456, 9.524], [10.381, 0.699, 16.049], [0.307, 6.009, 19.889], [1.446, 9.494, 23.948], [1.225, 9.281, 14.254], [6.911, 7.022, 14.01], [8.35, 2.534, 20.255], [5.598, 2.399, 19.796], [6.688, 5.995, 23.951], [3.076, 9.312, 20.376], [0.138, 6.353, 16.854], [1.76, 7.743, 22.132], [9.504, 9.498, 23.899], [9.5, 6.002, 23.906], [5.422, 0.509, 17.9], [8.344, 4.074, 18.219], [5.541, 0.746, 23.52], [4.291, 4.253, 21.938], [8.133, 5.999, 22.429], [0.568, 9.827, 19.824], [4.568, 7.695, 19.885], [4.29, 0.746, 21.933], [7.016, 4.248, 22.136], [7.185, 5.924, 18.493], [7.015, 0.747, 22.135], [3.145, 6.093, 20.14], [4.246, 6.006, 23.896], [5.694, 6.001, 20.065], [5.617, 7.412, 17.96], [5.545, 4.247, 23.523], [1.565, 5.923, 18.23], [7.015, 7.747, 22.138], [4.45, 4.338, 19.805], [1.764, 0.746, 22.131], [9.543, 0.747, 21.945], [9.502, 2.497, 23.9], [6.689, 9.497, 23.951], [1.761, 4.249, 22.126], [2.878, 9.495, 22.415], [4.248, 9.498, 23.888], [9.661, 0.87, 19.754], [9.961, 7.949, 19.872], [0.298, 0.745, 23.526], [9.542, 4.249, 21.946], [5.54, 7.746, 23.524], [8.152, 0.869, 18.319], [0.299, 4.246, 23.527], [3.497, 8.581, 18.167], [0.296, 7.744, 23.53], [8.552, 9.565, 20.273], [1.445, 5.992, 23.95], [5.614, 9.478, 19.982], [1.445, 2.499, 23.942], [1.109, 3.95, 15.613], [2.97, 4.24, 18.362], [7.014, 2.514, 18.399], [2.881, 5.997, 22.418], [8.131, 9.497, 22.427], [4.248, 2.498, 23.887], [9.72, 4.219, 19.861], [6.689, 2.497, 23.947], [3.159, 2.467, 20.241], [0.497, 4.102, 18.192], [8.133, 2.497, 22.426], [9.098, 7.789, 16.317], [2.88, 2.498, 22.413], [5.714, 4.374, 18.098], [2.616, 0.42, 18.641], [9.543, 7.744, 21.945], [8.298, 5.764, 20.243], [1.847, 2.466, 18.606], [4.414, 0.662, 19.787], [4.29, 7.745, 21.936], [3.639, 2.206, 16.975], [7.147, 9.479, 18.403], [5.643, 4.801, 14.976], [6.8, 4.623, 12.494], [1.709, 3.14, 14.274], [6.946, 5.365, 14.112], [0.457, 2.474, 20.131], [0.287, 1.366, 17.856], [9.57, 4.446, 16.344], [2.882, 0.022, 13.891], [7.385, 2.255, 14.428], [6.207, 2.301, 16.339], [10.065, 9.446, 16.86], [6.237, 9.015, 14.608], [4.132, 4.272, 16.378], [1.258, 7.96, 18.707], [4.729, 0.428, 15.166], [8.314, 4.355, 14.562], [0.763, 6.738, 13.146], [9.099, 2.14, 15.718], [1.455, 1.446, 15.008], [8.492, 7.689, 18.515]]}, "structure_after_r2SCAN": {"cell_angstrom": [10.5, 10.5, 29.0], "elements": "O O O O Si Si O Si Si Si Si O O Si O O O O Si O O O Si O O O Si Si O Si Si Si Si O O O O Si O O O Si O Si O O O O Si O O O O O O Si Si O Si O O O O O Si O O O O Si O O Hf O O O O O O O O O O O O O O Hf O Hf O Hf O O Hf O O O O O Hf Hf O Hf O O O O O Hf O Hf Hf Hf O Hf O Hf O Hf O O O O O O Hf Hf Hf O Hf O O O Hf Hf Hf O O O O Hf Hf O O Lu O O V V O O Lu Lu Lu O O Lu Lu O O O O O O O", "tags": "1110011010111111010010010010010001010111011110111000001101001110101001011121111211222112221122121211212122222221122212121212111222121121211211121111111111111111111111", "positions_angstrom": [[1.602, 2.966, 10.204], [0.568, 3.943, 13.054], [3.711, 9.019, 12.609], [1.158, 9.436, 7.126], [10.282, 9.322, 7.932], [7.742, 4.932, 11.293], [6.635, 1.309, 12.302], [3.871, 9.848, 6.44], [1.544, 1.548, 10.966], [7.702, 5.45, 6.392], [3.782, 0.226, 9.306], [4.669, 7.234, 10.878], [1.18, 5.425, 10.95], [0.267, 5.369, 12.284], [6.206, 9.039, 12.179], [6.941, 8.483, 16.135], [6.388, 6.367, 6.193], [2.081, 1.515, 12.483], [8.786, 3.986, 8.785], [4.925, 8.612, 6.27], [10.29, 4.47, 8.985], [4.45, 1.598, 8.762], [5.206, 7.167, 6.953], [0.026, 0.962, 11.014], [5.641, 7.363, 8.518], [8.546, 9.056, 5.352], [3.857, 7.204, 16.758], [4.771, 2.083, 7.249], [7.656, 3.997, 5.657], [1.237, 4.447, 9.667], [1.164, 9.407, 5.514], [3.706, 4.853, 7.849], [9.131, 0.048, 5.755], [4.766, 5.035, 9.13], [3.899, 6.18, 6.913], [8.09, 3.735, 10.225], [9.299, 10.493, 7.385], [0.103, 8.118, 13.48], [9.194, 7.78, 14.157], [4.104, 7.835, 15.358], [9.624, 7.906, 7.472], [9.96, 9.946, 10.954], [2.413, 0.507, 10.09], [1.69, 8.856, 18.803], [7.511, 5.5, 16.22], [0.422, 7.996, 5.106], [4.754, 9.881, 10.266], [6.941, 6.064, 10.451], [5.504, 6.362, 9.77], [3.931, 3.467, 7.017], [6.352, 2.299, 7.116], [4.395, 0.877, 6.205], [0.125, 0.099, 5.049], [2.744, 9.601, 5.256], [2.945, 5.847, 16.728], [4.593, 0.832, 16.354], [9.46, 7.758, 5.836], [10.602, 8.982, 12.09], [7.792, 2.586, 6.463], [8.871, 6.288, 5.616], [7.647, -0.288, 13.926], [8.378, 10.024, 11.21], [9.173, 5.453, 11.909], [8.246, 1.367, 5.473], [7.251, -0.161, 12.323], [8.867, 2.793, 7.674], [3.148, 3.082, 14.206], [2.251, 5.004, 8.547], [7.91, 5.144, 7.997], [4.751, 8.762, 11.422], [3.472, 9.816, 8.028], [10.371, 9.328, 9.527], [10.046, 0.114, 15.774], [-0.052, 5.489, 19.59], [1.091, 8.958, 23.693], [0.882, 9.151, 14.496], [6.691, 6.722, 14.054], [7.992, 2.03, 20.002], [5.234, 1.872, 19.565], [6.334, 5.46, 23.696], [2.694, 8.768, 20.132], [-0.315, 5.882, 16.579], [1.406, 7.208, 21.876], [9.149, 8.963, 23.643], [9.145, 5.467, 23.651], [5.055, -0.033, 17.674], [7.989, 3.618, 17.971], [5.186, 0.21, 23.264], [3.936, 3.717, 21.683], [7.778, 5.464, 22.174], [0.206, 9.275, 19.582], [4.194, 7.171, 19.637], [3.936, 0.21, 21.678], [6.662, 3.712, 21.88], [6.803, 5.414, 18.24], [6.66, 0.212, 21.88], [2.805, 5.578, 19.929], [3.892, 5.47, 23.641], [5.352, 5.492, 19.81], [5.227, 6.893, 17.701], [5.19, 3.712, 23.268], [1.159, 5.412, 17.882], [6.66, 7.212, 21.882], [4.074, 3.825, 19.558], [1.409, 0.21, 21.876], [9.188, 0.212, 21.69], [9.148, 1.962, 23.645], [6.335, 8.962, 23.696], [1.406, 3.714, 21.87], [2.524, 8.96, 22.16], [3.893, 8.963, 23.633], [9.331, 0.329, 19.473], [9.582, 7.405, 19.578], [-0.057, 0.21, 23.271], [9.187, 3.714, 21.691], [5.186, 7.211, 23.268], [7.784, 0.374, 18.096], [-0.056, 3.711, 23.272], [3.14, 8.116, 17.932], [-0.059, 7.209, 23.274], [8.198, 9.016, 20.006], [1.09, 5.457, 23.694], [5.242, 8.95, 19.757], [1.091, 1.964, 23.687], [1.159, 3.732, 15.625], [2.583, 3.762, 18.151], [6.687, 2.036, 18.218], [2.526, 5.462, 22.163], [7.776, 8.962, 22.172], [3.893, 1.962, 23.632], [9.366, 3.706, 19.614], [6.334, 1.961, 23.692], [2.796, 1.949, 19.988], [0.113, 3.556, 17.949], [7.778, 1.961, 22.17], [8.618, 7.337, 15.994], [2.525, 1.963, 22.158], [5.338, 3.863, 17.869], [2.25, -0.097, 18.419], [9.188, 7.209, 21.69], [7.942, 5.26, 19.999], [1.493, 1.947, 18.35], [4.051, 0.134, 19.539], [3.935, 7.21, 21.68], [3.329, 1.742, 16.808], [6.788, 8.978, 18.183], [5.373, 4.375, 14.869], [6.712, 4.519, 12.478], [1.511, 2.882, 14.184], [6.745, 5.054, 14.22], [0.09, 1.936, 19.873], [-0.02, 0.78, 17.596], [9.303, 3.907, 16.122], [2.565, -0.166, 13.759], [7.135, 1.891, 14.296], [5.922, 1.807, 16.182], [9.537, 8.946, 16.732], [5.79, 8.682, 14.409], [3.72, 3.84, 16.173], [0.898, 7.434, 18.423], [4.401, 0.046, 14.968], [8.101, 3.86, 14.379], [0.747, 6.648, 13.168], [8.876, 1.686, 15.559], [1.092, 1.236, 14.842], [8.09, 7.121, 18.216]]}, "run_times": ["melt and quench of 2 cells with the learned potential PET-MAD, 64 runs (166 atoms): 2,154 to 5,784 s each on 4 vCPUs (AMD EPYC, Intel Xeon).", "r²SCAN relaxation, 128 runs (166 atoms): 105 to 1,331 s each on 16 vCPUs (AMD EPYC, Intel Xeon).", "HSE06 single point, 4 runs (166 atoms): 448 to 877 s each on 16 vCPUs (AMD EPYC, Intel Xeon)."]}